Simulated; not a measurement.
{"series": "Loss of X from MoX3 as a radical, in the gas", "what_changes": "the ligand X", "about": "These values are gathered from the members' own records, and the series may have further members that aren't given here. A pair of members is compared in the methods that have both. The methods disagree on it if two put it in opposite orders, each by more than any stated margin, and it's otherwise too close to tell if one is within that margin. Signs are counted likewise. A percentage is null where the mean size is within the margin. Agreement between methods doesn't show that they're right.", "quantities": [{"quantity": "the reaction's enthalpy at 298 K, in kJ/mol", "methods_and_checks": ["Single points, in Gaussian bases, on PBE0-D3(BJ) structures, with shared vibrational and spin–orbit terms. CCSD(T) is in a triple-zeta basis, with MP2's correction to quadruple zeta. A member may never have been made. The check that follows covers only the members that are marked as within it. On 30 measured transition metals' bond enthalpies (nearly all to F, Cl or methyl, and none of them to Zr or Hf), ωB97M-V is off by a mean of 18 kJ/mol (4.8%), and passes the marks that were set beforehand."], "members": [{"member": "MoF3 (X = F)", "note": "It's within the check.", "ωB97M-V": 528.5, "PBE0-D3(BJ)": 517.1, "r²SCAN-D4": 530.9, "ωB97M(2)": 527.7, "CCSD(T)": 521.4}, {"member": "MoCl3 (X = Cl)", "note": "It's within the check.", "ωB97M-V": 383.2, "PBE0-D3(BJ)": 385.0, "r²SCAN-D4": 393.8, "ωB97M(2)": 386.7, "CCSD(T)": 378.0}, {"member": "MoBr3 (X = Br)", "note": "It's within the check.", "ωB97M-V": 307.6, "PBE0-D3(BJ)": 321.4, "r²SCAN-D4": 331.1, "ωB97M(2)": 325.4, "CCSD(T)": 319.7}, {"member": "MoI3 (X = I)", "note": "It's within the check.", "ωB97M-V": 229.1, "PBE0-D3(BJ)": 250.0, "r²SCAN-D4": 255.9, "ωB97M(2)": 257.1, "CCSD(T)": 252.3}, {"member": "Mo(acac)3 (X = acac, acetylacetonato)", "ωB97M-V": 398.3, "PBE0-D3(BJ)": 383.9, "r²SCAN-D4": 404.0, "ωB97M(2)": 407.4}, {"member": "Mo(thd)3 (X = thd, 2,2,6,6-tetramethyl-3,5-heptanedionato)", "ωB97M-V": 429.1, "PBE0-D3(BJ)": 411.0, "r²SCAN-D4": 427.7, "ωB97M(2)": 437.2}, {"member": "Mo(Me-amd)3 (X = Me-amd, N,N'-dimethylacetamidinato)", "ωB97M-V": 343.9, "PBE0-D3(BJ)": 326.6, "r²SCAN-D4": 331.3, "ωB97M(2)": 354.9}, {"member": "Mo(iPr-amd)3 (X = iPr-amd, N,N'-diisopropylacetamidinato)", "ωB97M-V": 391.3, "PBE0-D3(BJ)": 359.6, "r²SCAN-D4": 364.0, "ωB97M(2)": 394.6}], "agreement": {"margin": 4.0, "all methods": {"on_each_member's_sign": {"agree": 8, "disagree": 0}, "on_each_pair's_order": {"agree": 25, "disagree": 1, "too_close_to_tell": 2}}, "PBE0-D3(BJ) against ωB97M-V": {"on_each_member's_sign": {"agree": 8, "disagree": 0}, "on_each_pair's_order": {"agree": 26, "disagree": 1, "too_close_to_tell": 1}, "mean_difference": -7.05, "mean_absolute_difference_as_percent_of_the_mean_size": 4.3, "mean_absolute_difference_in_changes_between_members_as_percent_of_their_mean_size": 20.5}, "r²SCAN-D4 against ωB97M-V": {"on_each_member's_sign": {"agree": 8, "disagree": 0}, "on_each_pair's_order": {"agree": 26, "disagree": 1, "too_close_to_tell": 1}, "mean_difference": 3.46, "mean_absolute_difference_as_percent_of_the_mean_size": 3.7, "mean_absolute_difference_in_changes_between_members_as_percent_of_their_mean_size": 20.8}, "ωB97M(2) against ωB97M-V": {"on_each_member's_sign": {"agree": 8, "disagree": 0}, "on_each_pair's_order": {"agree": 28, "disagree": 0}, "mean_difference": 10.0, "mean_absolute_difference_as_percent_of_the_mean_size": 2.7, "mean_absolute_difference_in_changes_between_members_as_percent_of_their_mean_size": 10.4}, "CCSD(T) against ωB97M-V": {"on_each_member's_sign": {"agree": 4, "disagree": 0}, "on_each_pair's_order": {"agree": 6, "disagree": 0}, "mean_difference": 5.75, "mean_absolute_difference_as_percent_of_the_mean_size": 3.3, "mean_absolute_difference_in_changes_between_members_as_percent_of_their_mean_size": 11.1}}}, {"quantity": "the length of the bond that breaks, in Å", "methods_and_checks": ["Relaxed in PBE0-D3(BJ), in the DFT code. On 33 measured gas-phase bond lengths, PBE0-D3(BJ) is off by a mean of 0.009 Å (0.5%), and passes the marks that were set beforehand."], "members": [{"member": "MoF3 (X = F)", "PBE0-D3(BJ)": 1.852}, {"member": "MoCl3 (X = Cl)", "PBE0-D3(BJ)": 2.239}, {"member": "MoBr3 (X = Br)", "PBE0-D3(BJ)": 2.381}, {"member": "MoI3 (X = I)", "PBE0-D3(BJ)": 2.58}]}]}